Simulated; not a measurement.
{"conductor": "NiSi (MnP type)", "space_group": "Pnma", "boundary": "(110) twin boundary", "disorientation_deg": 67, "guest": "F as an interstitial", "series": ["The resistance that guests add to the (110) twin boundary of NiSi (MnP type)", "The resistance that F adds to conductors' grain boundaries"], "method": "Landauer transmission at zero bias between two semi-infinite perfect crystals, from plane-wave PAW DFT in our DFT code, in r²SCAN, PBEsol and LAK (the meta-GGA of Lebeda, Aschebrock and Kümmel), all on one structure. The junction's potential comes from a slab of 277 atoms, with about 15 Å or more of each crystal, k-points that span 38 Å or more, a Gaussian smearing of 0.1 eV and no search for lower electronic states. The program then solved that slab again with Fermi–Dirac occupations at 300 K, on k-points that it chose for an error of 1% in the resistance (256 inequivalent ones in r²SCAN, where the table of runs counts the first run's). Each crystal's potential comes from a bulk run of its own. The plane waves fade out smoothly around 570 eV in r²SCAN, 510 eV in PBEsol and 570 eV in LAK. The conductance per area, G, is averaged over the electrons' energies at 300 K, with the atoms at rest, and is summed over 487 inequivalent k-points in r²SCAN, which the program refined. With G₁ and G₂ the perfect crystals' ballistic conductances, the specific resistance is 1/G − (1/G₁ + 1/G₂)/2, a formula that takes the arriving electrons' directions to be randomised. 1 fΩ m² is 10⁻¹⁵ Ω m². Those sizes and methods are of the cell with 1.47 guests per nm². The clean boundary has the same cutoffs, in its own repeat.", "structure_found_by": "The clean boundary is flat, ordered and at 0 K. 999 trials on interatomic potentials, ranked by the learned potential PET-MAD, proposed its forms, at the crystal's own composition. r²SCAN relaxed the best in a periodic bicrystal, whose boundaries are about 13 Å apart, and this is the lowest that ended soundly, or the simplest that ties with it. It was then set between two perfect crystals at r²SCAN's lattice, which were held at the offset of that bicrystal's grains, and r²SCAN relaxed the 18 Å between them again, in a slab with about 7 Å or more of each. At 1.47 guests per nm², a learned potential proposed the guest's sites, r²SCAN relaxed 6 of them, and the lowest sound one was taken. Every cell was relaxed as a bicrystal with guests at one of its two boundaries, whose grains could part and slide, and then between perfect crystals as the clean one was. The guests are an ordered array, and not a random one. The dilute guest had no moment over 0.1 μB, so no cell has spin.", "tests": "On 15 ordered grain boundaries in 11 conductors, 25 Å of each crystal in the slab changed the resistance by at most 0.5%. Relaxing a region about 10 Å thicker around each of those boundaries changed its resistance by at most 2%. As a second code, SIESTA with TBtrans repeated 200 of our smaller ordered boundaries in PBEsol, on the same structures and by the same formula. Of those, 95 had a guest, and 183 were drawn at random. It gave no result on 2 more. Our DFT code's whole resistance differed from SIESTA's by a median 1.3%, and by at most 20%. In seven null tests, in which the guest was the host's own atom in a shaken supercell, the resistance came within 1.5% of the clean boundary's, and our margin for a real change is twice that. Without the refined run, what the guests add in the main method moved by a median 0.2% of the clean boundary's resistance, and by at most 3%, in 51 cells of 19 cases. A null test at copper's coherent twin was then 3.6% off, so without that run the margin is 7% at a boundary that reflects under a tenth.", "lab_check": "We found no usable measurement of what a known amount of an impurity adds to a boundary's resistance. On elemental metals' clean boundaries this method missed its lab check, as in earlier studies, since real polycrystals resisted up to several times as much.", "the_dilute_site": {"about": "In r²SCAN, PBEsol and RPBE, on r²SCAN's structures, scaled to each method's lattice, at a fixed length and at 0 K. A negative energy favours the boundary over the guest's lowest such site in the bulk. In 20 tests, twice the area moved such an energy by about 0.04 eV on average (3 to 6% of the mean size), and by 0.2 eV at most. The lab check above isn't of these energies.", "sort": "an added atom", "distance_from_the_boundary's_plane_A": 1.64, "segregation_energy_eV": {"r²SCAN": -0.85, "PBEsol": -0.92, "RPBE": -0.85}}, "by_coverage": [{"guests_per_nm2": 1.47, "guests'_spacing_along_their_rows_and_between_those_A": [8.3, 8.2], "results": {"r²SCAN": {"specific_resistance_fOhm_m2": 1.62, "conductance_per_fOhm_m2": 0.3056, "perfect_crystal's_ballistic_conductance_per_fOhm_m2": 0.605, "percent_of_channels_reflected": 49.5, "program's_estimate_of_the_k_sum's_error_in_the_conductance_percent": 0.7}, "PBEsol": {"specific_resistance_fOhm_m2": 1.58, "conductance_per_fOhm_m2": 0.3123, "perfect_crystal's_ballistic_conductance_per_fOhm_m2": 0.617, "percent_of_channels_reflected": 49.4, "program's_estimate_of_the_k_sum's_error_in_the_conductance_percent": 0.6}, "LAK": {"specific_resistance_fOhm_m2": 1.65, "conductance_per_fOhm_m2": 0.3015, "perfect_crystal's_ballistic_conductance_per_fOhm_m2": 0.599, "percent_of_channels_reflected": 49.7, "program's_estimate_of_the_k_sum's_error_in_the_conductance_percent": 0.7}}, "clean_boundary's_specific_resistance_fOhm_m2": {"r²SCAN": 1.17, "PBEsol": 1.15, "LAK": 1.18}, "added_resistance_fOhm_m2": {"r²SCAN": 0.45, "PBEsol": 0.44, "LAK": 0.46}, "added_as_percent_of_the_clean": {"r²SCAN": 38, "PBEsol": 38, "LAK": 39}, "agreement": "All 3 methods with a value have it raise the resistance, by 38% to 39%.", "in_r²SCAN": {"guest's_neighbours_within_1.25_times_its_shortest_bonds_A": {"Si": [1.66, 2.38], "Ni": [2.41]}, "widening_over_the_clean_boundary_A": 0.22, "grains'_slide_from_the_start_A": 0.21, "largest_change_in_a_distance_under_3.5_A_from_the_start_A": 0.42, "guest's_Bader_charge_e": -0.94}}], "the_boundary": {"about": "In r²SCAN, for the clean boundary in the periodic bicrystal. A bond joins unlike atoms within 2.94 Å. An atom is disturbed if its neighbours lie, as a root mean square, over a tenth of the shortest bond from their places in either grain.", "lattice_constants_A": [5.111, 3.345, 5.569], "energy_J_m2": 0.647, "excess_volume_A3_per_A2": -0.05, "repeat's_area_A2": 34.0, "the_boundary's_plane_is": "a glide plane", "disturbed_atoms_per_nm2": 35.3, "net_bonds_missing_per_nm2": 0.0, "shortest_distances_A": {"bicrystal": {"Ni–Ni": 2.6, "Ni–Si": 2.25, "Si–Si": 2.5}, "bulk": {"Ni–Ni": 2.64, "Ni–Si": 2.26, "Si–Si": 2.65}}}, "structure_at_1.47_guests_per_nm2": {"guest's_place_among_the_atoms_between_counted_from_0": 43, "repeat_in_the_plane_A": [[5.5689, 6.1081, 0.0], [-5.5689, 6.1081, 0.0]], "lower_crystal": {"fills_the_heights_below_A": 3.451, "vectors_A": [[5.5689, 0.0, 0.0], [0.0, 6.1081, 0.0], [0.0, -1.8314, 2.7987]], "atoms_A": [["Ni", 2.438, 0.84, 2.773], ["Ni", -0.346, 1.996, 5.528], ["Ni", 0.334, 4.135, 6.928], ["Ni", 3.119, 2.978, 4.172], ["Si", -0.934, 1.571, 3.252], ["Si", 1.85, 1.265, 5.05], ["Si", 3.706, 3.403, 6.449], ["Si", 0.922, 3.71, 4.651]]}, "atoms_between_A": [["Si", 3.712, 5.241, 3.651], ["Si", -1.862, 5.241, 3.647], ["Ni", 0.34, 5.972, 4.125], ["Ni", -5.232, 5.966, 4.131], ["Ni", -2.444, 9.088, 4.177], ["Ni", -2.449, 2.987, 4.175], ["Si", 0.938, 3.713, 4.624], ["Si", 0.924, 9.827, 4.657], ["Si", -3.727, 7.383, 5.055], ["Si", 1.856, 7.382, 5.055], ["Ni", -0.351, 2.011, 5.509], ["Ni", -0.343, 8.114, 5.537], ["Ni", -3.135, 5.131, 5.575], ["Ni", 2.445, 5.134, 5.567], ["Si", 4.637, 5.865, 6.055], ["Si", -0.948, 5.858, 6.022], ["Si", -1.857, 9.522, 6.452], ["Si", -1.876, 3.405, 6.459], ["Ni", 0.369, 4.145, 6.861], ["Ni", 0.326, 10.263, 6.943], ["Ni", -2.464, 7.262, 6.97], ["Ni", 3.127, 7.267, 6.994], ["Si", 0.94, 8.022, 7.446], ["Si", 0.894, 1.875, 7.45], ["Si", 1.882, 5.522, 7.848], ["Si", -3.752, 5.568, 7.866], ["Ni", -0.344, 6.324, 8.264], ["Ni", 2.435, 3.283, 8.353], ["Ni", 5.209, 6.259, 8.352], ["Ni", 2.412, 9.406, 8.391], ["Si", -0.911, 4.148, 8.687], ["Si", -0.924, 10.119, 8.893], ["Si", 3.698, 7.627, 9.283], ["Si", -1.929, 7.635, 9.304], ["Ni", 0.358, 2.261, 9.709], ["Ni", -2.536, 5.507, 9.762], ["Ni", 0.268, 8.386, 9.76], ["Ni", 3.157, 5.399, 9.836], ["Si", 1.065, 6.293, 10.064], ["Si", -4.752, 6.095, 10.358], ["Ni", -1.726, 3.399, 10.515], ["Si", 2.1, 3.407, 10.585], ["Si", 1.7, 9.832, 10.756], ["F", 0.475, 5.083, 11.035], ["Ni", 2.444, 7.521, 11.283], ["Ni", -0.424, 10.403, 11.298], ["Ni", -3.18, 7.39, 11.41], ["Si", -1.022, 8.146, 11.688], ["Si", -0.854, 2.067, 11.904], ["Si", -1.874, 5.527, 12.148], ["Si", 3.643, 5.787, 12.237], ["Ni", 3.025, 3.518, 12.635], ["Ni", 0.279, 0.339, 12.722], ["Ni", -2.573, 3.415, 12.799], ["Ni", 0.16, 6.585, 12.896], ["Si", 0.893, 8.73, 13.16], ["Si", 1.004, 2.586, 13.276], ["Si", -3.861, 5.001, 13.697], ["Si", 1.686, 5.032, 13.698], ["Ni", 2.406, 7.182, 13.994], ["Ni", -0.467, 10.403, 14.047], ["Ni", -0.452, 4.285, 14.057], ["Ni", -3.208, 7.159, 14.123], ["Si", 4.564, 6.538, 14.652], ["Si", -1.081, 6.515, 14.705], ["Si", -1.984, 8.951, 14.941], ["Si", -1.947, 2.81, 14.967], ["Ni", 0.252, 8.219, 15.434], ["Ni", 0.277, 2.133, 15.515], ["Ni", 3.039, 5.106, 15.584], ["Ni", -2.556, 5.085, 15.616], ["Si", 0.8, 10.447, 15.999], ["Si", 0.836, 4.365, 16.006], ["Si", 1.771, 6.838, 16.345], ["Si", -3.813, 6.814, 16.402], ["Ni", 5.138, 6.066, 16.902], ["Ni", -0.427, 6.067, 16.908], ["Ni", 2.356, 9.057, 16.919], ["Ni", 2.362, 2.951, 16.942], ["Si", -1.021, 8.332, 17.359], ["Si", -1.033, 2.222, 17.393], ["Si", 3.633, 4.647, 17.824], ["Si", -1.938, 4.645, 17.838], ["Ni", 0.255, 3.922, 18.274], ["Ni", 0.254, 10.033, 18.274], ["Ni", 3.034, 6.906, 18.3], ["Ni", -2.529, 6.91, 18.307], ["Si", 0.85, 6.18, 18.806], ["Si", -4.725, 6.179, 18.815], ["Si", 1.772, 2.512, 19.202], ["Si", 1.775, 8.626, 19.191], ["Ni", -0.426, 7.893, 19.655], ["Ni", -0.428, 1.787, 19.669], ["Ni", 2.359, 4.778, 19.726], ["Ni", -3.212, 4.781, 19.737], ["Si", -1.008, 10.147, 20.205], ["Si", -1.009, 4.04, 20.208], ["Si", 3.631, 6.487, 20.594], ["Si", -1.934, 6.491, 20.596], ["Ni", 0.258, 11.864, 21.087], ["Ni", 0.26, 5.757, 21.084], ["Ni", 3.04, 8.733, 21.116], ["Ni", -2.526, 8.737, 21.117], ["Si", 0.845, 1.903, 21.594], ["Si", 0.842, 8.01, 21.587]], "upper_crystal": {"fills_the_heights_above_A": 21.797, "vectors_A": [[-5.5689, 0.0, 0.0], [0.0, -6.1081, 0.0], [0.0, 1.8314, 2.7987]], "atoms_A": [["Ni", -2.531, 0.795, 18.32], ["Ni", 0.254, -0.362, 21.076], ["Ni", -0.427, -2.501, 22.475], ["Ni", -3.211, -1.344, 19.719], ["Si", 0.841, 0.063, 18.799], ["Si", -1.943, 0.369, 20.597], ["Si", -3.799, -1.769, 21.996], ["Si", -1.015, -2.076, 20.198]]}}, "run_times": ["r²SCAN relaxation between two leads, in our DFT code, 2 runs (92 to 185 atoms): 12 to 25 s each on one H200.", "r²SCAN relaxation of a bicrystal and its third vector, in our DFT code, 2 runs (144 to 145 atoms): 12 to 32 s each on one H200.", "r²SCAN transmission in our DFT code, 2 runs (138 to 277 atoms): 287 to 5,156 s each on one H200.", "PBEsol transmission in our DFT code, 2 runs (138 to 277 atoms): 299 to 3,507 s each on one H200.", "LAK transmission in our DFT code, 2 runs (138 to 277 atoms): 341 to 4,829 s each on one H200."]}